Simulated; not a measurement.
{"film": "amorphous In–Ga–Zn oxide (In:Ga:Zn = 1:3:2)", "defect": "one added H", "method": "Plane-wave PAW DFT in VASP 6.6.1, with the potentials In_d, Ga_d_GW, Zn, O and H, at 450 eV, in a periodic amorphous cell of about 72 metal atoms, made self-consistent at the one k-point (¼, ¼, ¼). Each run begins with a rough one in PBEsol, which in a charged cell gives a BRMIX warning, as it starts from neutral atoms. Every run is a single point at a structure that r²SCAN relaxed in our DFT code, in a cell that a learned potential had quenched. A defect's structure is a minimum from a search about one site. It needn't be the lowest there, nor its charge the stable one. The cell has one defect for about 100 O, and a uniform background cancels any charge. Its O are matched to the perfect film's by the least movement, which also names any vacant site, and a distance from the defect is from the nearest of that site and its H. The O K edge is the absorption of X-rays by one O's 1s electron, in the dipole approximation, as the mean of three polarisations. The cell is made self-consistent, without spin, with a whole 1s electron or half of one taken from that O and from the cell, in the meta-GGA r²SCAN or LAK. With that density held, the empty levels are found at four special k-points. A line's energy is its level, plus the cost in total energy of the whole hole in the same functional, plus one constant for each method, which puts crystalline ZnO's highest peak at 537.6 eV, the median of seven published spectra, which span 1.1 eV. Lines are Gaussians, 1 eV wide at half height, and there are no vibrations or excitations of a second electron. Everything is for 528 to 548 eV. The edge is where the cross-section first reaches 0.25 Mb, the mean energy is weighted by it, and a peak is a maximum that stands out by 3% of the highest. An initial-state shift is the depth of r²SCAN's 1s level with no hole, less the mean in the perfect cell. For that, the levels of the half of the atoms that lie furthest from the defect are aligned with the perfect cell's. The O is the hydroxyl's, or at a vacancy the one within 4 Å whose level the vacancy changes most, up or down. It's compared with the O at the same site of the perfect film. A film's spectrum would be the mean over all its O. The initial-state shifts aren't corrected for the charged defect's periodic images or background. In, Ga and Zn count as bonded to O within 2.65, 2.35 and 2.5 Å, and to H within 2.45, 2.2 and 2.25, and H to O within 1.3.", "film's_making": "The film is modelled by 8 cubic, periodic and stoichiometric cells of 168 atoms, with no surface and no hydrogen of their own. A learned potential cooled each from a melt, at 10 K/ps from 1,900 to 700 K, at no pressure. r²SCAN relaxed the cells to zero pressure, though a cube keeps a shear stress of about 1 GPa, and aged them: it put a vacancy (neutral, and +2) or a proton at each O, or a hydride beside each metal atom, relaxed, undid that and relaxed again, and kept any form that was over 0.04 eV lower with no O–O or metal–metal bond. A wider search can still find lower ones. A sputtered or ALD film isn't made so, and its structure may differ.", "known_errors": "At three sites in r²SCAN with a whole hole, a 3×3×3 mesh in place of the four k-points changed the cross-section by 1% on average, and moved the edge and peaks by at most 0.1 eV, though a faint peak can come or go. No larger cell was tried, and no second code has repeated a spectrum.", "lab_check": "Six measured peaks of crystalline β-Ga₂O₃, In₂O₃ and Mg(OH)₂ were compared with our nearest ones. On the scale that we had fixed beforehand, from the highest peaks of ZnO and MgO, r²SCAN's with a whole hole were 1.0 eV off on average, or 30% of the peaks' spacing, which misses our bar of 15%. That matched different peaks of MgO, so after seeing the spectra we set the scale here on ZnO alone. On it the miss is 0.5 eV (15%) with a whole hole in either functional, which is no fresh test. Half a hole does as well on the oxides, but gives no separate first peak in the hydroxide. The heights weren't checked, and we found no measured spectrum of a film like these or of a defect.", "series": "O K edges: added H atoms in amorphous In–Ga–Zn oxide (In:Ga:Zn = 1:3:2)", "cell": {"name": "cell 5, site 78", "atoms_with_no_defect": "In12 Ga36 Zn24 O96", "side_Å": 12.89, "film's_density_g/cm³": 5.48}, "charge": "+1", "hydrogen_is": "a hydroxyl", "atoms_within_4_Å_of_the_defect_or_described_below,_by_their_numbers_in_this_cell,_xyz_in_Å": "H 168: 0.00 0.00 0.00; O 136: 0.13 0.96 -0.11; O 145: -0.49 -2.27 0.39; Ga 31: 1.74 1.44 -1.10; Ga 23: -0.66 2.04 1.36; O 108: 2.83 0.28 0.31; O 97: 0.70 1.12 2.62; O 143: 1.94 -2.35 -0.98; O 128: -2.05 -1.08 -2.23; Ga 35: 1.16 -3.04 0.72; O 107: -3.39 -0.15 0.35; Zn 61: -1.26 -2.27 2.21; O 104: -1.69 3.01 0.13; Ga 45: 3.19 -1.01 -0.92; In 2: 2.54 -0.16 2.43; O 106: 0.87 2.57 -2.33; In 3: -1.64 -2.95 -1.25; O 158: -1.87 1.39 2.78; O 156: 2.34 -2.15 1.82; O 91: 2.85 0.33 -2.29; In 6: -3.25 0.52 -1.70; O 76: -1.75 2.09 -2.56; Ga 28: -0.59 0.43 3.84; Ga 38: -0.76 3.52 -1.51; O 80: 2.74 2.80 -0.35", "O": "atom 136", "is": "a hydroxyl's O", "neighbours_(and_how_many_O_each_metal_has)": "Ga at 1.95 Å (5 O), Ga at 1.99 Å (5 O); H at 0.974 Å", "from_the_defect_Å": 0.97, "in_the_perfect_film": "Ga at 1.86 Å (5 O), Ga at 1.86 Å (5 O), Ga at 2.05 Å (6 O)", "moved_from_there_Å": 0.87, "initial-state_shift_in_r²SCAN_eV": 1.3, "of_which_the_change_from_the_perfect_film_eV": 1.62, "absorption_in_the_perfect_film": {"cross-section_in_Mb_at_every_0.5_eV_from_528_eV": {"r²SCAN, whole hole": "0.00 0.00 0.00 0.00 0.00 0.00 0.02 0.09 0.26 0.46 0.68 0.90 0.98 0.87 0.67 0.67 0.68 0.61 0.54 0.51 0.52 0.58 0.73 0.89 0.94 0.93 0.83 0.69 0.56 0.50 0.48 0.48 0.47 0.43 0.37 0.34 0.35 0.35 0.35 0.34 0.32", "r²SCAN, half a hole": "0.00 0.00 0.00 0.00 0.00 0.02 0.06 0.13 0.23 0.34 0.52 0.76 1.04 1.04 0.84 0.73 0.69 0.62 0.59 0.58 0.58 0.65 0.77 0.89 1.02 1.12 1.09 0.93 0.77 0.68 0.66 0.65 0.61 0.52 0.45 0.44 0.44 0.43 0.42 0.39 0.35", "LAK, whole hole": "0.00 0.00 0.00 0.00 0.00 0.01 0.03 0.13 0.33 0.53 0.69 0.84 0.89 0.81 0.68 0.68 0.64 0.56 0.50 0.48 0.49 0.54 0.69 0.86 0.92 0.89 0.81 0.67 0.55 0.51 0.49 0.48 0.46 0.42 0.36 0.33 0.34 0.34 0.32 0.31 0.29"}, "peaks_in_eV_(and_Mb)": {"r²SCAN, whole hole": "533.9 (0.98), 535.8 (0.69), 540.1 (0.94)", "r²SCAN, half a hole": "534.2 (1.09), 540.6 (1.13)", "LAK, whole hole": "533.9 (0.89), 540.0 (0.92)"}, "edge_eV": {"r²SCAN, whole hole": 531.98, "r²SCAN, half a hole": 532.12, "LAK, whole hole": 531.82}, "mean_energy_eV": {"r²SCAN, whole hole": 539.02, "r²SCAN, half a hole": 539.41, "LAK, whole hole": 538.96}}, "absorption_with_the_defect": {"cross-section_in_Mb_at_every_0.5_eV_from_528_eV": {"r²SCAN, whole hole": "0.00 0.00 0.00 0.00 0.00 0.00 0.00 0.00 0.00 0.01 0.04 0.11 0.30 0.63 0.95 1.27 1.58 1.57 1.32 1.04 0.87 0.77 0.68 0.60 0.56 0.56 0.52 0.49 0.47 0.49 0.48 0.44 0.45 0.50 0.49 0.46 0.42 0.37 0.36 0.36 0.37", "r²SCAN, half a hole": "0.00 0.00 0.00 0.00 0.00 0.00 0.00 0.00 0.00 0.01 0.04 0.11 0.21 0.34 0.50 0.69 0.91 1.14 1.21 1.20 1.27 1.22 1.07 0.93 0.88 0.84 0.75 0.65 0.62 0.62 0.56 0.53 0.59 0.63 0.62 0.57 0.49 0.44 0.42 0.41 0.44", "LAK, whole hole": "0.00 0.00 0.00 0.00 0.00 0.00 0.00 0.00 0.00 0.01 0.06 0.14 0.33 0.68 1.04 1.37 1.61 1.47 1.22 0.97 0.80 0.72 0.65 0.57 0.52 0.52 0.51 0.48 0.46 0.47 0.48 0.44 0.44 0.48 0.49 0.46 0.42 0.38 0.36 0.36 0.36"}, "peaks_in_eV_(and_Mb)": {"r²SCAN, whole hole": "536.2 (1.63), 544.6 (0.50)", "r²SCAN, half a hole": "538.1 (1.28), 544.6 (0.64)", "LAK, whole hole": "536.0 (1.61), 544.8 (0.49)"}, "edge_eV": {"r²SCAN, whole hole": 533.9, "r²SCAN, half a hole": 534.15, "LAK, whole hole": 533.85}, "mean_energy_eV": {"r²SCAN, whole hole": 539.4, "r²SCAN, half a hole": 540.17, "LAK, whole hole": 539.34}}, "change_from_the_perfect_film_eV": {"edge": {"r²SCAN, whole hole": 1.91, "r²SCAN, half a hole": 2.03, "LAK, whole hole": 2.03}, "mean energy": {"r²SCAN, whole hole": 0.38, "r²SCAN, half a hole": 0.76, "LAK, whole hole": 0.38}}, "run_times": ["r²SCAN ground state, with core levels and field gradients, in VASP, 2 runs (168 to 169 atoms): 504 to 707 s each on 16 vCPUs (AMD EPYC, Intel Xeon).", "r²SCAN single point with a core hole, and its absorption at that density, in VASP, 2 runs (168 to 169 atoms): 2,677 to 2,747 s each on 16 vCPUs (AMD EPYC).", "r²SCAN single point with half a core hole, and its absorption at that density, in VASP, 2 runs (168 to 169 atoms): 2,101 to 2,490 s each on 16 vCPUs (AMD EPYC).", "LAK single point with a core hole, and its absorption at that density, in VASP, 2 runs (168 to 169 atoms): 2,145 to 2,609 s each on 16 vCPUs (AMD EPYC).", "LAK ground state, with core levels and field gradients, in VASP, 2 runs (168 to 169 atoms): 773 to 1,014 s each on 16 vCPUs (AMD EPYC, Intel Xeon)."]}